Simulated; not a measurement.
{"formula": "K3Ca2BiO6", "space_group": "C2/m", "property": "Bader charges", "method": {"name": "r²SCAN, with Bader's analysis of the density", "program": "our DFT code", "known_error": "In our tests on over 100 crystals, our DFT code's and VASP's mean charges of an element differed by 0.01 e in the median, and by about 0.3 e at most, in perchlorates, where our DFT code's match a calculation with all the electrons."}, "notes": ["A Bader charge is not an oxidation state: in a salt it's usually smaller, and in an alloy it also counts how the atoms share the space.", "Our own script averages the atoms' charges, and gives any maximum of the density on a bond between two like atoms of a non-metal or metalloid to those atoms.", "The values leave out spin–orbit coupling.", "The remaining notes are on the crystal's structure and ground state.", "The gap in r²SCAN is typically 20 to 30% too narrow, by our tests."], "structure": {"cell": {"a": 5.954, "b": 10.303, "c": 6.474, "beta": 107.94}, "sites": [["K", "2a", 0, 0, 0], ["K", "4g", 0, 0.3289, 0], ["Ca", "4h", 0, 0.1665, 0.5], ["Bi", "2d", 0, 0.5, 0.5], ["O", "4i", 0.2611, 0, 0.6914], ["O", "8j", 0.2158, 0.348, 0.6907]], "relaxed_in": "r²SCAN", "starting_structure": "a calculated one from the Alexandria database"}, "values": {"mean_charges_e": {"K": 0.82, "Ca": 1.56, "Bi": 2.45, "O": -1.34}, "mean_basin_volumes_Å3": {"K": 18.4, "Ca": 12.0, "Bi": 13.3, "O": 16.1}}, "ground_state": {"method": "r²SCAN", "program": "our DFT code", "energy_above_hull_meV_per_atom": 0, "magnetic_order": "none"}, "run_times": {"this_property": ["Our DFT code, r²SCAN single point with Bader charges (12 atoms, 192 k-points): 28 s on 4 vCPUs (Intel Xeon)."]}}